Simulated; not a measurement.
{"formula": "YMgSb", "space_group": "I4/mmm", "property": "electric field gradients and quadrupole couplings", "method": {"name": "r²SCAN+rVV10", "program": "dft", "known_error": "In our tests on 74 crystals, 83 quadrupole couplings of various elements lay typically 10% from the measured ones, and within 25% four times in five, though small ones can be far off."}, "notes": ["The gradients are for atoms at rest. Vzz is the tensor's principal value of largest size. A coupling is the size of eQVzz/h, for the isotope's tabulated quadrupole moment Q (Stone, IAEA, INDC(NDS)-0833, 2021).", "Spin–orbit coupling is left out, which can move the gradients at and beside Sb. In our tests it moved some heavy elements' by next to nothing, and Bi's in Bi₂Se₃ by over half."], "caution": "Some of these results are doubtful; see the notes after them.", "values": {"sites": {"Y": {"Vzz_1e21_V_per_m2": 0.16, "asymmetry": 0.0}, "Mg": {"Vzz_1e21_V_per_m2": -0.88, "asymmetry": 0.47, "isotope": "25Mg", "quadrupole_coupling_size_MHz": 4.23, "highest_NQR_line_MHz": 1.22}, "Sb": {"Vzz_1e21_V_per_m2": 2.03, "asymmetry": 0.0, "Vzz_axis": "along c (towards a neighbouring Y)", "isotope": "121Sb", "quadrupole_coupling_size_MHz": 26.6, "highest_NQR_line_MHz": 7.98}}}, "structure": {"cell": {"a": 4.35, "c": 15.698}, "sites": [["Y", "4e", 0, 0, 0.1702], ["Mg", "4c", 0, 0.5, 0], ["Sb", "4e", 0, 0, 0.3649]], "relaxed_in": "r²SCAN+rVV10", "starting_structure": "a calculated one, made by putting other elements into a structure from the Materials Project or the Crystallography Open Database and relaxing it with the learned potential PET-OMat"}, "ground_state": {"method": "r²SCAN+rVV10", "program": "dft", "energy_above_hull_meV_per_atom": 62, "magnetic_order": "none"}, "notes_on_the_results": {"notes": ["By Löwdin's projections, Sb's p orbital along the axis of Vzz holds 1.45 electrons, and the two across it 1.40 each on average. These counts move charge from anions to cations, so they compare only between sites with like neighbours, and to about 0.03 electron. In our tests an imbalance of under 0.2 electron followed the gradient poorly.", "At Y and Mg, a coarser mesh of k-points may change the gradient by up to a quarter, or by 0.04 × 10²¹ V/m² where it is small."]}, "run_times": {"this_property": ["r²SCAN+rVV10 single point with electric field gradients, 2 runs (6 atoms): 8 s (1,600 k-points) and 11 s (2,700 k-points) on 16 vCPUs (AMD EPYC).", "r²SCAN+rVV10 single point (6 atoms, 576 k-points): 13 s on 4 vCPUs (AMD EPYC).", "Together these used 5.9 vCPU-minutes."]}}